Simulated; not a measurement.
{"formula": "Nb3Fe8In", "space_group": "P3m1", "property": "relaxed structure and formation energy", "method": {"name": "r²SCAN", "program": "dft", "known_error": "On magnetic metals in our tests, it missed measured formation enthalpies by 0.08 eV per atom and volumes by 2% on average. Its competing phases and elements may have used any of our builds. Put on one zero, their energies agreed within 0.13 meV per atom in nine of ten, but about one magnetic run in fifty ended in another state."}, "notes": ["A learned potential took the relaxation's first steps, and DFT finished it. No distortion of lower symmetry was looked for, except any that an order of spins or orbitals brings, so the crystal may be unstable against one.", "The hull is built from a list of measured and predicted phases of these elements, in the same method. Most of those were relaxed by a learned potential and then loosely by DFT, which in a few left the potential's cell as it was.", "In our tests the cohesive energies of 22 transition metals missed by 0.4 eV per atom on average, and a compound carries its elements' errors in proportion.", "The states at the Fermi level are averaged over about 0.1 eV.", "A label such as Nb1 counts that element's sites, in the structure's order.", "Our list of phases has no other structure of this formula, so none was compared.", "r²SCAN puts the magnetic metals Cr, Fe and Co too low in energy beside many of their compounds, so one that has been made can seem unstable, most of all where that element is among its competing phases. In our tests, the formation energies of CoSb, Co₂P, Zr₂Co, HfCo₂, FeGe, FeSi and Cr₃Si lay about 0.1 to 0.2 eV per atom above measured ones, but those of Pt's alloys with Cr or Fe (CrPt₃, FePt, FePt₃ and Fe₃Pt) lay about as far below.", "r²SCAN can give a metal moments that are too large, or that the real one lacks, and can choose the wrong order."], "structure": {"cell": {"a": 4.903, "c": 7.975}, "sites": [["Nb", "1a", 0, 0, 0], ["Nb", "1a", 0, 0, 0.3797], ["Nb", "1b", "1/3", "2/3", 0.4935], ["Fe", "1c", "2/3", "1/3", 0.4366], ["Fe", "1c", "2/3", "1/3", 0.9362], ["Fe", "3d", 0.498, 0.502, 0.19], ["Fe", "3d", 0.8347, 0.1653, 0.6838], ["In", "1b", "1/3", "2/3", 0.8741]], "relaxed_in": "r²SCAN", "before_relaxation": {"source": "a calculated one from the Alexandria database", "space_group": "P3m1", "cell": {"a": 4.85, "c": 7.898}, "sites": [["Nb", "1a", 0, 0, 0], ["Nb", "1a", 0, 0, 0.3719], ["Nb", "1b", "1/3", "2/3", 0.5026], ["Fe", "1c", "2/3", "1/3", 0.4301], ["Fe", "1c", "2/3", "1/3", 0.938], ["Fe", "3d", 0.4982, 0.5018, 0.1898], ["Fe", "3d", 0.8346, 0.1654, 0.681], ["In", "1b", "1/3", "2/3", 0.8759]]}}, "values": {"formation_energy_eV_per_atom": -0.012, "energy_above_hull_meV_per_atom": 25, "cohesive_energy_eV_per_atom": 4.93, "band_gap_eV": 0.0, "states_at_fermi_level_per_eV_per_atom": 0.8, "unenhanced_sommerfeld_coefficient_mJ_per_K2_per_mol_of_atoms": 1.88, "density_g_per_cm3": 8.41, "volume_Å3_per_atom": 13.83, "magnetic_order": "ferrimagnetic", "kind_of_order_is_decided_in_this_method": true, "net_moment_μB_per_formula_unit": 16.77, "dimensions_of_bonding": 3, "is_polar": true, "nearest_neighbours_Å": {"Fe–Fe": 2.42, "Nb–Fe": 2.8, "Fe–In": 2.87}, "neighbours": {"Nb1": "12 Fe (9 at 2.88 and 3 at 2.89 Å), 3 In at 3.00 Å and 1 Nb at 3.03 Å", "Nb2": "12 Fe (3 at 2.80, 3 at 2.87 and 6 at 2.88 Å) and 4 Nb (3 at 2.97 and 1 at 3.03 Å)", "Nb3": "12 Fe (3 at 2.80, 3 at 2.87 and 6 at 2.88 Å), 3 Nb at 2.97 Å and 1 In at 3.04 Å", "Fe1": "6 Fe at 2.43 Å and 6 Nb at 2.87 Å [icosahedron]", "Fe2": "6 Fe (3 at 2.47 and 3 at 2.48 Å), 3 In at 2.87 Å and 3 Nb at 2.88 Å [icosahedron]", "Fe3": "6 Fe (2 at 2.42, 1 at 2.43 and 3 at 2.48 Å), 5 Nb (1 at 2.80 and 4 at 2.88 Å) and 1 In at 2.88 Å [icosahedron]", "Fe4": "6 Fe (3 at 2.43 and 3 at 2.47 Å), 4 Nb (1 at 2.80, 2 at 2.88 and 1 at 2.89 Å) and 2 In at 2.88 Å [icosahedron]", "In": "12 Fe (3 at 2.87 and 9 at 2.88 Å) and 4 Nb (3 at 3.00 and 1 at 3.04 Å)"}, "lowest_mixture_of_other_formulas": [{"formula": "NbFe5", "space_group": "F-43m", "share_of_atoms": 0.648, "formation_energy_eV_per_atom": -0.019, "structure_is_from": "Alexandria"}, {"formula": "Nb6Fe7", "space_group": "R-3m", "share_of_atoms": 0.235, "formation_energy_eV_per_atom": -0.033, "structure_is_from": "the Materials Project"}, {"formula": "Nb2In5", "space_group": "P4/mbm", "share_of_atoms": 0.117, "formation_energy_eV_per_atom": -0.135, "structure_is_by_analogy": true}], "energy_above_that_mixture_meV_per_atom": 25}, "notes_on_the_results": {"notes": ["The formation energy is relative to bcc Nb, ferromagnetic bcc Fe and tetragonal In."]}, "run_times": {"relaxation_and_ground_state": ["The learned potential PET-OMat, first guess at the structure, which DFT may not use (12 atoms): 9 s on 4 vCPUs (AMD EPYC).", "r²SCAN single point, 2 runs (12 atoms, spin-polarised): 42 s (75 k-points) and 57 s (320 k-points, light settings) on 4 vCPUs (AMD EPYC).", "r²SCAN relaxation, 4 runs (spin-polarised): from 25 s to 87 s (both of those: 12 atoms, 288 k-points, 7 steps) on 16 vCPUs (AMD EPYC), summing to 2.8 min.", "r²SCAN single point, 9 runs (12 atoms, 320 k-points, light settings): from 11 s to 47 s (spin-polarised) on 4 vCPUs (AMD EPYC), summing to 5.3 min.", "r²SCAN single point, 13 runs (spin-polarised): from 13 s (12 atoms, 384 k-points, light settings) to 68 s (24 atoms, 400 k-points) on 16 vCPUs (AMD EPYC), summing to 6.1 min.", "r²SCAN single point with band energies (12 atoms, 800 k-points, bands at 190 k-points, spin-polarised): 49 s on 16 vCPUs (AMD EPYC).", "Together these used 3.1 vCPU-hours."]}}